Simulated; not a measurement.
{"formula": "Sr3CaMn2FeO10", "space_group": "I4mm", "property": "Bader charges", "method": {"name": "r²SCAN+U (U = 1.7 eV on Mn and 2.5 eV on Fe), with Bader's analysis of the density", "program": "our DFT code", "known_error": "In our tests on over 100 crystals, our DFT code's and VASP's mean charges of an element differed by 0.01 e in the median, and by about 0.3 e at most, in perchlorates, where our DFT code's match a calculation with all the electrons."}, "notes": ["Sites are numbered by element in the order of the structure's list, and are given only where an element's atoms differ by 0.05 e or more.", "A Bader charge is not an oxidation state: in a salt it's usually smaller, and in an alloy it also counts how the atoms share the space.", "Our own script averages the atoms' charges, and gives any maximum of the density on a bond between two like atoms of a non-metal or metalloid to those atoms.", "Electrons between the atoms, as in an electride, count as an atom's unless the density has a maximum there.", "The remaining notes are on the crystal's structure and ground state.", "r²SCAN+U can choose the wrong magnetic order, or give one to a crystal that really has none."], "caution": "The crystal's structure or ground state is in some doubt; see the notes after the results.", "values": {"mean_charges_e": {"Sr": 1.61, "Ca": 1.6, "Mn": 2.0, "Fe": 1.97, "O": -1.24}, "charges_of_unlike_sites_e": {"O1": -1.31, "O2": -1.22, "O3": -1.24, "O4": -1.29, "O5": -1.23, "O6": -1.19, "O7": -1.24}, "mean_basin_volumes_Å3": {"Sr": 15.0, "Ca": 12.1, "Mn": 6.5, "Fe": 6.6, "O": 12.2}}, "structure": {"cell": {"a": 3.8, "c": 27.49}, "sites": [["Sr", "2a", 0, 0, 0], ["Sr", "2a", 0, 0, 0.1339], ["Sr", "2a", 0, 0, 0.2736], ["Ca", "2a", 0, 0, 0.4044], ["Mn", "2a", 0, 0, 0.5618], ["Mn", "2a", 0, 0, 0.8457], ["Fe", "2a", 0, 0, 0.7037], ["O", "2a", 0, 0, 0.4924], ["O", "2a", 0, 0, 0.633], ["O", "2a", 0, 0, 0.7751], ["O", "2a", 0, 0, 0.9132], ["O", "4b", 0, 0.5, 0.0639], ["O", "4b", 0, 0.5, 0.2041], ["O", "4b", 0, 0.5, 0.346]], "relaxed_in": "r²SCAN+U (U = 1.7 eV on Mn and 2.5 eV on Fe)", "starting_structure": "a calculated one from the Materials Project"}, "ground_state": {"method": "r²SCAN+U", "program": "our DFT code", "energy_above_hull_meV_per_atom": 28, "magnetic_order": "ferromagnetic", "kind_of_order_is_decided_in_this_method": false}, "notes_on_the_results": {"notes": ["The remaining notes are on the crystal's structure and ground state.", "The magnetic order is undecided, since the lowest states are too close to rank with confidence.", "The Fe ions lie on a symmetry axis and, by a rough count from the net moment, may have their d level partly filled, and no run started from a Jahn–Teller distortion that alternates from ion to ion. So r²SCAN+U could have missed a gap that needs such a distortion, or an order of the orbitals or charges.", "The crystal comes out as a metal with its U, which suits insulators: a U favours moments, and an order of charges or orbitals that would open a gap can be missed."]}, "run_times": {"this_property": ["Our DFT code, r²SCAN+U single point with Bader charges (17 atoms, 648 k-points, spin-polarised): 83 s on 16 vCPUs (AMD EPYC)."]}}